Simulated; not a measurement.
{"formula": "MoCrAs3", "space_group": "C2/m", "property": "magnetic ground state among collinear orders", "method": {"name": "r²SCAN", "program": "dft", "known_error": "On metals of V to Ni other than oxides and halides in our tests, it told rightly whether a magnet has a net moment or is an antiferromagnet in 82 of 96, made strong magnets' net moments 14% too large on average, and gave moments to 13 of 22 that have no magnetic order. Its competing phases and elements may have used any of our builds. Put on one zero, their energies agreed within 0.13 meV per atom in nine of ten, but about one magnetic run in fifty ended in another state."}, "notes": ["The moments are spins alone, and a site's is that within a sphere whose radius is about 0.4 of its atom's shortest bond.", "A label such as As1 counts that element's sites, in the structure's order.", "r²SCAN puts the magnetic metals Cr, Fe and Co too low in energy beside many of their compounds, so one that has been made can seem unstable, most of all where that element is among its competing phases.", "Plain r²SCAN's moments in the antiferromagnetic metals that we tested were about right where the measured ones are large, but 1 to 2 μB too high where those are about 2 μB or less. Plain r²SCAN also gives moments, small or large, to many metals that have no magnetic order."], "caution": "Some of these results are doubtful; see the notes after them.", "structure": {"cell": {"a": 13.286, "b": 3.269, "c": 9.752, "beta": 126.29}, "sites": [["Mo", "4i", 0.1463, 0, 0.3661], ["Cr", "4i", 0.2491, 0, 0.1396], ["As", "4i", 0.0968, 0, 0.8253], ["As", "4i", 0.3762, 0, 0.4572], ["As", "4i", 0.3944, 0, 0.8683]], "relaxed_in": "r²SCAN", "starting_structure": "a calculated one, made by putting other elements into a structure from the Materials Project or the Crystallography Open Database and relaxing it with the learned potential PET-OMat"}, "values": {"magnetic_order": "antiferromagnetic", "kind_of_order_is_decided_in_this_method": true, "net_moment_μB_per_formula_unit": 0.0, "site_moments_μB": {"Mo": [0.07, -0.07], "Cr": [2.35, -2.35], "As1": [0.09, -0.09], "As2": [0.04, -0.04]}, "list_of_orders": [{"order": "spins opposed in all of the Cr–Cr pairs at 3.15 Å, all at 5.44 Å and none at 6.19 Å", "energy_meV_per_magnetic_atom": -11.2}, {"order": "parallel spins", "energy_meV_per_magnetic_atom": 0}, {"order": "the ground state's order (spins opposed in half of the Cr–Cr pairs at 3.15 Å, none at 5.44 Å and none at 6.19 Å)", "energy_meV_per_magnetic_atom": 1.2}, {"order": "spins opposed in all of the Cr–Cr pairs at 3.15 Å, all at 5.44 Å and all at 6.19 Å", "energy_meV_per_magnetic_atom": 5.6}]}, "ground_state": {"method": "r²SCAN", "program": "dft", "energy_above_hull_meV_per_atom": 88}, "notes_on_the_results": {"notes": ["By their coarse meshes of k-points, the list's energies can be several meV off.", "Spins are opposed in half of the Cr–Cr pairs at 3.19 Å and in all at 3.27 Å.", "This is the lowest state found from 13 collinear starts. The list's distances and energies, per Cr, are from rougher runs with fewer k-points, on the structure relaxed from parallel spins. With the two compared states relaxed and with the full k-points, this state lies 25 meV per Cr below parallel spins. The order that is lowest in the list ends 7.8 meV per Cr above this one. The list leaves out further states, from +8.4 up.", "In its magnetic order, a distortion shifts atoms by up to 0.03 Å, which is averaged out in the structure that is given."]}}